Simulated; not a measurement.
{"what": "Decomposition of Al(CH2CHCH2)(C2H5)2 in the gas", "formula": "AlC7H15", "abbreviations": {"CH2CHCH2": "allyl"}, "about": "The first step by which one uncharged molecule falls into two, in the gas, which competes with atomic layer deposition. Routes of several steps, chains of radicals, reactions between molecules and those on surfaces weren't searched, and any of them can be far faster. The molecule is a precursor, a co-reactant or a possible by-product of a cycle that deposits a conductor, and may never have been made. Formulas show which atoms are joined, and no multiple bonds.", "method": {"program": "The DFT code, in Gaussian basis sets, with all electrons and scalar relativity (X2C), but for the values that are marked as in plane waves.", "search": "The learned potential OrbMol-v2 searched each species' shapes, conformers and spins. It also ranked the breaking of every bond outside a ring, and the usual eliminations, in which an atom or group moves through a ring of up to six to another that then leaves. It sought the saddles of up to six with low products. DFT followed the loss of each ligand from a metal, and what the potential found likeliest of the rest. Retro-ene steps, those that break two bonds of a ring, and most within one alkyl group weren't searched.", "structures": "The lowest few forms of each low spin, and the saddles, were relaxed in PBE0-D3(BJ), which also gave the harmonic vibrations. That used x2c-TZVPPall on C and H, and the energies' basis on other atoms.", "energies": "Single points on those structures, each with a search for lower electronic states, in x2c-TZVPPall (quadruple zeta from K on) with added diffuse functions, and with no counterpoise correction. Open shells are unrestricted, and so is a singlet where that lowers it. Each species has the spin that is lowest in ωB97M-V, which is the main method, and a saddle has the molecule's. ωB97M(2) is a double hybrid, which can fail badly for a partly filled d shell.", "CCSD(T)": "On restricted Hartree–Fock orbitals, in x2c-TZVPPall, plus MP2's change on going to x2c-QZVPPall with added diffuse functions. Hf to Hg instead have cc-pwCVTZ-PP and cc-pwCVQZ-PP, with core potentials. The valence is correlated, with any shells just under it. It isn't extrapolated to a complete basis.", "plane_waves": "Four functionals that are used on metals' surfaces are shown for comparison, and enter no rate. They are PAW single points on the same structures and spins, with 10 Å or more between periodic images, and cutoffs centred on 510 or 570 eV. RPBE has no dispersion, and optB88-vdW is close kin to rev-vdW-DF2, so their agreement shows little.", "thermal_terms": "An ideal gas of rigid rotors with unscaled harmonic vibrations, in one conformer. The entropy of modes under about 100 cm⁻¹ is damped by Grimme's formula. All the methods share these terms, and the spin–orbit shift.", "charges_and_bond_orders": "Intrinsic charges come from the DFT code's own form of intrinsic atomic orbitals, and bond orders are Wiberg–Mayer indices in similar orbitals.", "rates": "A channel with a saddle has transition-state theory's rate, with no tunnelling. One without is a rough ceiling, as no path was calculated: the equilibrium constant, times the rate at which its products would rejoin at every collision of hard spheres 5 Å across. That ceiling and kT/h cap every channel. A barrier to rejoining, a change of spin or the need to line up can make the real rate lower by powers of ten. Each is then slowed to 100 Pa of N2 by Lindemann and Hinshelwood's formula, with strong collisions and harmonic states. They're forward rates alone, and an error of 10 kJ/mol changes one 8-fold at 300 °C. The shared entropies' error can be tenfold too, and isn't in the spread."}, "check_against_measurements": "A check on 9 measured activation energies (of β-hydride elimination from alkyls of B, Al and Ga, and of the decay of SiH4, Si2H6 and GeH4) missed its marks, as only 5 gave a saddle in PBE0. With ωB97M-V added for such saddles, 9 of the same cases give one, and ωB97M-V is off by a mean of 10 kJ/mol (6.3%), and most on Si2H6, whose saddle lies under its products. Its changes between like molecules are 83% off, and too few are clear for a verdict. On 36 measured main-group bond enthalpies (nearly all to H, halogens or alkyls, and none of them to Ga or In), ωB97M-V is off by a mean of 10 kJ/mol (3.1%), and passes the marks that were set beforehand. Against 5 measured rates of silanes' and aluminium alkyls' eliminations at high pressure, the rates were off by a mean factor of 18.1 in ωB97M-V, 19.8 in PBE0-D3(BJ) and 86.0 in r²SCAN-D4. As free-energy barriers, in ωB97M-V, 8 differences between them of over 0.2 eV (0.68 on average) were 29% off, and 100% had the right sign. So ωB97M-V missed our pass mark (tenfold, with differences under 50% off and 85% right in sign). No transition metal's rate was checked, nor the slowing at low pressure.", "searched": {"starts_of_the_molecule": 36, "channels_ranked_by_the_learned_potential": 17, "saddles_sought": 6, "saddles_that_it_found": 5}, "doubts": ["Some of these results are doubtful; see the notes after them."], "channels": [{"reaction": "Al(CH2CHCH2)(C2H5)2 → AlH(CH2CHCH2)(C2H5) + C2H4", "how": "H moves from C to Al, in a form in which a ligand has partly or wholly let go of the metal", "products_less_the_molecule": {"enthalpy_at_298_K_kJ_per_mol": {"ωB97M-V": 119.9, "PBE0-D3(BJ)": 132.1, "r²SCAN-D4": 124.3, "ωB97M(2)": 119.3, "CCSD(T)": 114.4}, "agreement": "They agree on its sign, and span 18 kJ/mol, or 15% of ωB97M-V's.", "the_same_in_plane_waves": {"rev-vdW-DF2": 111.0, "r²SCAN+rVV10": 125.6, "optB88-vdW": 109.2, "RPBE": 91.7}, "PBE0-D3(BJ)_entropy_at_298_K_and_1_bar_J_per_mol_K": 152}, "saddle": {"notes": "It's the lowest of 32 tries with the learned potential, refined in PBE0-D3(BJ). Only the potential's own saddle, which lies close by, was followed downhill to both sides. At the saddle these bonds of the molecule are already open: Al–C (3.67 Å). So it may join an isomer of the molecule to a complex of the products. The opening's own barrier wasn't calculated, which makes the rate a ceiling for this route, and another molecule's saddle may be of another kind.", "over_the_molecule": {"enthalpy_at_298_K_kJ_per_mol": {"ωB97M-V": 135.5, "PBE0-D3(BJ)": 133.8, "r²SCAN-D4": 126.8, "ωB97M(2)": 137.4, "CCSD(T)": 133.6}, "agreement": "They agree on its sign, and span 11 kJ/mol, or 8% of ωB97M-V's.", "the_same_in_plane_waves": {"rev-vdW-DF2": 116.5, "r²SCAN+rVV10": 127.4, "optB88-vdW": 114.5, "RPBE": 117.7}, "PBE0-D3(BJ)_entropy_at_298_K_and_1_bar_J_per_mol_K": -7}, "in_PBE0-D3(BJ)": {"imaginary_wavenumber_cm⁻¹": 610, "breaking": [{"bond": "C–H", "length_Å": 1.768, "PBE0_order": 0.26}, {"bond": "Al–C", "length_Å": 2.146, "PBE0_order": 0.42}], "forming": [{"bond": "Al–H", "length_Å": 1.664, "PBE0_order": 0.56}], "atoms_Å": "Al 0.000 0.000 0.000; C 1.707 1.228 0.429; H 2.219 1.356 -0.516; H 2.236 0.719 1.224; C 0.636 2.054 0.751; H -0.935 1.298 0.458; H 0.315 2.835 0.074; H 0.330 2.173 1.782; C -0.082 -0.249 -1.954; H 0.736 -0.910 -2.260; H -1.002 -0.798 -2.185; C -0.039 1.049 -2.756; H -0.870 1.709 -2.496; H -0.091 0.874 -3.835; H 0.883 1.610 -2.573; C -0.155 -1.378 1.426; H 0.367 -2.284 1.106; H -1.219 -1.617 1.512; C 0.387 -0.865 2.702; H 1.456 -1.006 2.852; C -0.287 -0.214 3.649; H -1.355 -0.041 3.567; H 0.206 0.151 4.541"}}, "ceiling_on_the_forward_rate_at_300_°C": {"log10_per_s_in_100_Pa_of_N2": {"ωB97M-V": 0.4, "PBE0-D3(BJ)": 0.5, "r²SCAN-D4": 1.1, "ωB97M(2)": 0.2, "CCSD(T)": 0.5}, "in_ωB97M-V": {"at_high_pressure": {"log10_per_s": 0.4, "Arrhenius_energy_kJ_per_mol": 140, "log10_of_the_prefactor_per_s": 13.1}, "log10_of_the_share_of_10_Pa_of_this_reactant_that_this_step_alone_would_split_at_equilibrium": 0.0}}}, {"reaction": "Al(CH2CHCH2)(C2H5)2 → Al(C2H5)2 + CH2CHCH2", "how": "a ligand leaves the metal", "products_less_the_molecule": {"enthalpy_at_298_K_kJ_per_mol": {"ωB97M-V": 300.2, "PBE0-D3(BJ)": 277.9, "r²SCAN-D4": 269.1, "ωB97M(2)": 294.6, "CCSD(T)": 286.3}, "agreement": "They agree on its sign, and span 31 kJ/mol, or 10% of ωB97M-V's.", "the_same_in_plane_waves": {"rev-vdW-DF2": 270.0, "r²SCAN+rVV10": 271.4, "optB88-vdW": 268.4, "RPBE": 228.3}, "PBE0-D3(BJ)_entropy_at_298_K_and_1_bar_J_per_mol_K": 181}, "ceiling_on_the_forward_rate_at_300_°C": {"log10_per_s_in_100_Pa_of_N2": {"ωB97M-V": -8.0, "PBE0-D3(BJ)": -5.9, "r²SCAN-D4": -5.1, "ωB97M(2)": -7.5, "CCSD(T)": -6.7}, "in_ωB97M-V": {"at_high_pressure": {"log10_per_s": -8.0, "Arrhenius_energy_kJ_per_mol": 298, "log10_of_the_prefactor_per_s": 19.2}, "log10_of_the_share_of_10_Pa_of_this_reactant_that_this_step_alone_would_split_at_equilibrium": -6.9}}}, {"reaction": "Al(CH2CHCH2)(C2H5)2 → Al(CH2CHCH2)(C2H5) + C2H5", "how": "a ligand leaves the metal", "products_less_the_molecule": {"enthalpy_at_298_K_kJ_per_mol": {"ωB97M-V": 317.8, "PBE0-D3(BJ)": 289.7, "r²SCAN-D4": 272.3, "ωB97M(2)": 314.8, "CCSD(T)": 307.6}, "agreement": "They agree on its sign, and span 45 kJ/mol, or 14% of ωB97M-V's.", "the_same_in_plane_waves": {"rev-vdW-DF2": 284.2, "r²SCAN+rVV10": 272.6, "optB88-vdW": 284.7, "RPBE": 250.3}, "PBE0-D3(BJ)_entropy_at_298_K_and_1_bar_J_per_mol_K": 182}, "ceiling_on_the_forward_rate_at_300_°C": {"log10_per_s_in_100_Pa_of_N2": {"ωB97M-V": -9.3, "PBE0-D3(BJ)": -6.8, "r²SCAN-D4": -5.2, "ωB97M(2)": -9.1, "CCSD(T)": -8.4}, "in_ωB97M-V": {"at_high_pressure": {"log10_per_s": -9.3, "Arrhenius_energy_kJ_per_mol": 318, "log10_of_the_prefactor_per_s": 19.7}, "log10_of_the_share_of_10_Pa_of_this_reactant_that_this_step_alone_would_split_at_equilibrium": -7.6}}}, {"reaction": "Al(CH2CHCH2)(C2H5)2 → Al(CH2CHCH2) + CH3CH2CH2CH3", "how": "an elimination", "products_less_the_molecule": {"enthalpy_at_298_K_kJ_per_mol": {"ωB97M-V": 97.6, "PBE0-D3(BJ)": 101.1, "r²SCAN-D4": 112.0, "ωB97M(2)": 93.0, "CCSD(T)": 95.4}, "agreement": "They agree on its sign, and span 19 kJ/mol, or 19% of ωB97M-V's.", "the_same_in_plane_waves": {"rev-vdW-DF2": 83.9, "r²SCAN+rVV10": 112.2, "optB88-vdW": 90.4, "RPBE": 65.7}, "PBE0-D3(BJ)_entropy_at_298_K_and_1_bar_J_per_mol_K": 146}, "saddle": "In 48 tries the learned potential found no saddle that joins these, which doesn't show that there is none. It has no rate."}], "these_channels_together": {"conditions": "10 Pa of the vapour in 100 Pa of N2. In ωB97M-V at 300 °C the fastest is Al(CH2CHCH2)(C2H5)2 → AlH(CH2CHCH2)(C2H5) + C2H4, which has only a ceiling. It's for single molecules, with no oligomer counted.", "fastest_of_them_at_300_°C": "the same in every method", "log10_of_the_ceiling_on_the_forward_rate_per_s": {"100 °C": {"ωB97M-V": -6.4, "PBE0-D3(BJ)": -6.2, "r²SCAN-D4": -5.2, "ωB97M(2)": -6.7, "CCSD(T)": -6.2}, "200 °C": {"ωB97M-V": -2.3, "PBE0-D3(BJ)": -2.1, "r²SCAN-D4": -1.4, "ωB97M(2)": -2.5, "CCSD(T)": -2.1}, "300 °C": {"ωB97M-V": 0.4, "PBE0-D3(BJ)": 0.5, "r²SCAN-D4": 1.1, "ωB97M(2)": 0.2, "CCSD(T)": 0.5}, "400 °C": {"ωB97M-V": 2.2, "PBE0-D3(BJ)": 2.4, "r²SCAN-D4": 2.9, "ωB97M(2)": 2.1, "CCSD(T)": 2.4}}, "spread_across_methods_in_powers_of_ten": {"100 °C": 1.5, "200 °C": 1.2, "300 °C": 1.0, "400 °C": 0.8}, "°C_at_which_the_ceiling_on_the_forward_rate_reaches_0.01_per_s": {"ωB97M-V": 210, "PBE0-D3(BJ)": 205, "r²SCAN-D4": 180, "ωB97M(2)": 215, "CCSD(T)": 205}, "°C_at_which_Al(CH2CHCH2)(C2H5)2 → AlH(CH2CHCH2)(C2H5) + C2H4_alone_would_split_1%_of_10_Pa_of_its_reactant_at_equilibrium": {"ωB97M-V": 120, "PBE0-D3(BJ)": 155, "r²SCAN-D4": 130, "ωB97M(2)": 115, "CCSD(T)": 100}}, "species": [{"species": "Al(CH2CHCH2)(C2H5)2", "spin_in_ωB97M-V": "singlet", "in_PBE0-D3(BJ)": {"ligands": [{"ligand": "C2H5", "count": 2, "distances_Å": {"Al–C": [1.973]}, "summed_bond_order": 0.82, "intrinsic_charge_e": -0.35}, {"ligand": "CH2CHCH2", "count": 1, "distances_Å": {"Al–C": [2.083, 2.175, 2.323]}, "summed_bond_order": 1.05, "intrinsic_charge_e": -0.34}], "centre's_charge_e": {"intrinsic": 1.05, "Bader": 2.28}, "dipole_moment_D": 0.54, "highest_filled_level_eV": -6.53, "orbital_gap_eV": 5.86, "zero_point_energy_kJ_per_mol": 523.8, "entropy_at_298_K_J_per_mol_K": 445, "atoms_Å": "Al 0.000 0.000 0.000; C 0.449 1.790 0.698; H 0.207 2.491 -0.110; H 1.539 1.842 0.799; C -0.220 2.249 1.989; H -1.307 2.279 1.889; H 0.103 3.250 2.290; H 0.002 1.582 2.827; C 0.520 -0.601 -1.799; H -0.001 0.045 -2.517; H 1.583 -0.375 -1.942; C 0.251 -2.065 -2.139; H 0.811 -2.739 -1.485; H 0.532 -2.314 -3.166; H -0.807 -2.318 -2.027; C -1.668 -0.820 0.942; H -2.539 -1.210 0.435; H -1.880 -0.073 1.705; C -0.590 -1.726 1.185; H -0.605 -2.652 0.614; C 0.611 -1.386 1.762; H 1.435 -2.086 1.755; H 0.689 -0.541 2.439"}}, {"species": "Al(C2H5)2", "spin_in_ωB97M-V": "doublet", "in_PBE0-D3(BJ)": {"ligands": [{"ligand": "C2H5", "count": 2, "distances_Å": {"Al–C": [1.981]}, "summed_bond_order": 0.86, "intrinsic_charge_e": -0.36}], "centre's_charge_e": {"intrinsic": 0.71, "Bader": 1.47}, "atoms_Å": "Al 0.000 0.000 0.000; C 0.881 1.611 0.743; H 0.458 2.460 0.189; H 1.928 1.553 0.412; C 0.808 1.860 2.245; H -0.226 1.951 2.585; H 1.329 2.775 2.540; H 1.252 1.037 2.810; C 0.122 -0.244 -1.962; H -0.290 0.675 -2.401; H 1.194 -0.213 -2.199; C -0.529 -1.473 -2.586; H -0.108 -2.397 -2.184; H -0.402 -1.504 -3.671; H -1.603 -1.504 -2.385"}}, {"species": "CH2CHCH2", "spin_in_ωB97M-V": "doublet", "in_PBE0-D3(BJ)": {"bond_lengths_Å": {"C–H": [1.08, 1.09], "C–C": [1.38]}, "atoms_Å": "C 0.000 0.000 0.000; H -0.491 -0.915 0.302; H 0.839 0.341 0.595; C -0.421 0.713 -1.101; H -1.267 0.323 -1.661; C 0.154 1.884 -1.545; H -0.220 2.401 -2.418; H 1.000 2.319 -1.027"}}, {"species": "Al(CH2CHCH2)(C2H5)", "spin_in_ωB97M-V": "doublet", "in_PBE0-D3(BJ)": {"ligands": [{"ligand": "C2H5", "count": 1, "distances_Å": {"Al–C": [1.984]}, "summed_bond_order": 0.85, "intrinsic_charge_e": -0.34}, {"ligand": "CH2CHCH2", "count": 1, "distances_Å": {"Al–C": [2.142, 2.146, 2.147]}, "summed_bond_order": 1.34, "intrinsic_charge_e": -0.37}], "centre's_charge_e": {"intrinsic": 0.71, "Bader": 1.64}, "atoms_Å": "Al 0.000 0.000 0.000; C 1.980 0.117 0.014; H 2.267 0.846 0.780; H 2.369 -0.845 0.364; C 2.604 0.485 -1.329; H 2.359 -0.246 -2.103; H 2.257 1.459 -1.684; H 3.696 0.537 -1.274; C -1.026 -0.926 -1.641; H -0.591 -1.681 -2.282; H -1.961 -1.211 -1.164; C -0.801 0.436 -1.939; H -0.018 0.663 -2.658; C -1.173 1.463 -1.045; H -0.846 2.475 -1.244; H -2.119 1.381 -0.516"}}, {"species": "C2H5", "spin_in_ωB97M-V": "doublet", "in_PBE0-D3(BJ)": {"bond_lengths_Å": {"C–H": [1.08, 1.09, 1.1], "C–C": [1.48]}, "atoms_Å": "C 0.000 0.000 0.000; H -0.534 0.409 0.847; H -0.582 -0.301 -0.861; C 1.445 -0.302 0.085; H 1.968 0.394 0.744; H 1.925 -0.270 -0.895; H 1.629 -1.309 0.488"}}, {"species": "AlH(CH2CHCH2)(C2H5)", "spin_in_ωB97M-V": "singlet", "in_PBE0-D3(BJ)": {"ligands": [{"ligand": "C2H5", "count": 1, "distances_Å": {"Al–C": [1.97]}, "summed_bond_order": 0.84, "intrinsic_charge_e": -0.34}, {"ligand": "CH2CHCH2", "count": 1, "distances_Å": {"Al–C": [2.092, 2.159, 2.288]}, "summed_bond_order": 1.09, "intrinsic_charge_e": -0.33}, {"ligand": "H", "count": 1, "distances_Å": {"Al–H": [1.584]}, "summed_bond_order": 0.92, "intrinsic_charge_e": -0.23}], "centre's_charge_e": {"intrinsic": 0.9, "Bader": 2.25}, "atoms_Å": "Al 0.000 0.000 0.000; C 0.304 -1.615 -1.085; H -0.053 -2.472 -0.503; H -0.391 -1.538 -1.931; C 1.713 -1.880 -1.601; H 2.064 -1.071 -2.248; H 1.773 -2.804 -2.183; H 2.439 -1.973 -0.788; C 1.498 -0.190 1.718; H 1.240 -0.368 2.752; H 2.055 -0.972 1.210; C 1.434 1.085 1.196; H 0.969 1.841 1.826; C 1.544 1.399 -0.189; H 2.260 0.836 -0.782; H 1.413 2.431 -0.483; H -1.432 0.513 0.442"}}, {"species": "C2H4", "spin_in_ωB97M-V": "singlet", "in_PBE0-D3(BJ)": {"bond_lengths_Å": {"C–H": [1.08], "C–C": [1.32]}, "atoms_Å": "C 0.000 0.000 0.000; H 0.339 -0.491 0.905; H 0.673 0.726 -0.442; C -1.177 -0.274 -0.539; H -1.516 0.216 -1.444; H -1.849 -1.000 -0.097"}}, {"species": "Al(CH2CHCH2)", "spin_in_ωB97M-V": "singlet", "in_PBE0-D3(BJ)": {"ligands": [{"ligand": "CH2CHCH2", "count": 1, "distances_Å": {"Al–C": [2.227, 2.227, 2.275]}, "summed_bond_order": 1.25, "intrinsic_charge_e": -0.36}], "centre's_charge_e": {"intrinsic": 0.36, "Bader": 0.84}, "atoms_Å": "Al 0.000 0.000 0.000; C -1.737 1.120 0.830; H -2.411 0.272 0.719; H -1.782 1.612 1.792; C -1.323 1.826 -0.305; H -0.831 2.780 -0.127; C -1.064 1.212 -1.535; H -1.678 0.372 -1.856; H -0.608 1.773 -2.338"}}, {"species": "CH3CH2CH2CH3", "spin_in_ωB97M-V": "singlet", "in_PBE0-D3(BJ)": {"bond_lengths_Å": {"C–H": [1.09, 1.1], "C–C": [1.52]}, "atoms_Å": "C 0.000 0.000 0.000; H -0.063 -0.921 0.585; H -0.986 0.469 0.013; H 0.693 0.669 0.517; C 0.469 -0.283 -1.416; H -0.256 -0.929 -1.923; H 0.494 0.649 -1.991; C 1.840 -0.938 -1.469; H 2.565 -0.292 -0.962; H 1.814 -1.870 -0.895; C 2.308 -1.221 -2.885; H 1.616 -1.890 -3.402; H 3.294 -1.690 -2.898; H 2.372 -0.300 -3.470"}}], "relaxed_again_in_plane_waves": {"method": "From the same search, relaxed in rev-vdW-DF2 with the spin held, and with vibrations by finite differences. Its entropy is harmonic, at 1 bar, with softer modes raised to 50 cm⁻¹.", "species": [{"species": "Al(CH2CHCH2)(C2H5)2", "in_rev-vdW-DF2": {"spin": "singlet", "entropy_at_298_K_J_per_mol_K": 457, "wavenumbers_cm⁻¹_(imaginary_as_negative)": "38 54 67 101 121 133 185 226 242 252 286 357 390 441 569 586 599 619 667 752 764 838 898 911 913 930 944 990 1000 1001 1016 1178 1186 1200 1217 1223 1251 1362 1365 1384 1402 1405 1440 1449 1450 1459 1460 1517 2905 2907 2920 2922 2936 2941 2971 2971 2983 2988 3018 3028 3038 3121 3139"}}]}, "notes_on_the_results": {"doubts": ["The DFT code warned of CH2CHCH2 in CCSD(T) (reference not lowest), so that method's value is less sure."]}, "run_times": ["search over shapes, conformers and spins, with the learned potential OrbMol-v2, 9 runs (6 to 23 atoms): 13 to 183 s each on 4 vCPUs (AMD EPYC, Intel Xeon).", "rev-vdW-DF2 relaxations and vibrations in plane waves, in the DFT code (23 atoms): 3,974 s on 8 vCPUs (AMD EPYC).", "single points in four functionals in plane waves, in the DFT code, in which at least one calculation stopped for want of memory, 3 runs (23 atoms): 55 to 109 s each on 8 vCPUs (AMD EPYC).", "single points in four functionals in plane waves, in the DFT code, 3 runs (23 atoms): 61 to 161 s each on 16 vCPUs (AMD EPYC).", "PBE0-D3(BJ) relaxations and vibrations, in the DFT code, 3 runs (16 to 23 atoms): 212 to 261 s each on 8 vCPUs (AMD EPYC).", "single points in four functionals, with PBE0's charges and bond orders, in the DFT code, 4 runs (16 to 23 atoms): 63 to 118 s each on 8 vCPUs (AMD EPYC).", "survey of the ways to fall apart, with the learned potential OrbMol-v2 (23 atoms): 108 s on 4 vCPUs (AMD EPYC).", "CCSD(T) in a triple-zeta basis, and MP2 in a quadruple-zeta one, in the DFT code, 2 runs (23 atoms): 202 to 267 s each on 32 vCPUs (AMD EPYC).", "PBE0-D3(BJ) relaxations and vibrations, in the DFT code, 6 runs (6 to 15 atoms): 13 to 268 s each on 4 vCPUs (AMD EPYC).", "single points in four functionals, with PBE0's charges and bond orders, in the DFT code, 6 runs (6 to 15 atoms): 10 to 80 s each on 4 vCPUs (AMD EPYC).", "CCSD(T) in a triple-zeta basis, and MP2 in a quadruple-zeta one, in the DFT code, 4 runs (14 to 17 atoms): 16 to 359 s each on 16 vCPUs (AMD EPYC).", "single points in four functionals in plane waves, in the DFT code, 8 runs (6 to 17 atoms): 59 to 186 s each on 8 vCPUs (AMD EPYC).", "CCSD(T) in a triple-zeta basis, and MP2 in a quadruple-zeta one, in the DFT code, 3 runs (8 to 9 atoms): 17 to 22 s each on 8 vCPUs (AMD EPYC).", "CCSD(T) in a triple-zeta basis, and MP2 in a quadruple-zeta one, in the DFT code, 2 runs (6 to 7 atoms): 8 to 9 s each on 4 vCPUs (AMD EPYC).", "search for a saddle point, with the learned potential OrbMol-v2, 6 runs (23 atoms): 307 to 782 s each on 4 vCPUs (AMD EPYC, Intel Xeon).", "PBE0-D3(BJ) saddle search and vibrations, in the DFT code (23 atoms): 122 s on 8 vCPUs (AMD EPYC)."]}